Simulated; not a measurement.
{"formula": "KLiNpBr6", "space_group": "P-31c", "property": "Mössbauer parameters", "of": {"nucleus": "237Np"}, "method": {"name": "r²SCAN", "program": "dft", "known_error": "In our tests its isomer shifts missed 6 measured ones by 6 mm/s on average, of a range of 92."}, "notes": ["The parameters are for atoms at rest. They are calculated with harder PAW data than usual. Velocities are for the γ ray of 59.54 keV. They are calculated without the U, on the structure and in the magnetic order that r²SCAN+U gave. The coupling is eQVzz, for the ground level's tabulated quadrupole moment Q of +3886 mb (Stone, IAEA, INDC(NDS)-0833, 2021).", "The isomer shift is against NpAl₂, from the density at the nucleus by a straight line that is fitted to the measured shifts of 6 sites. So few sites, of which only one is in a metal, make the known error itself unsure. The one of Np(VI) was missed by 16 mm/s when it was left out of the fit. We haven't compared this nucleus's calculated couplings with measured ones.", "Spin–orbit coupling is left out, which can move the gradients at and beside Np. In our tests it moved some heavy elements' by next to nothing, and Bi's in Bi₂Se₃ by over half.", "The gradients are those of the magnetic state, whose order, uneven filling of the orbitals or slight distortion can give a site a gradient or an asymmetry that the structure's symmetry forbids.", "The remaining notes are on the crystal's structure and ground state.", "The ground state's moments on neptunium are the spins alone, without the orbital moments that spin–orbit coupling brings. The real moments on neptunium, and their order, may be quite different, or they may vanish.", "With spin–orbit coupling a gap in r²SCAN+U is usually too narrow, so it needn't be nearer the real one than the gap without.", "r²SCAN+U can choose the wrong magnetic order, or give one to a crystal that really has none."], "caution": "The crystal's structure or ground state is in some doubt; see the notes after the results.", "values": {"sites": {"Np": {"isomer_shift_mm_per_s": -2, "quadrupole_coupling_mm_per_s": null}}}, "structure": {"cell": {"a": 7.128, "c": 14.418}, "sites": [["K", "2b", 0, 0, 0], ["Li", "2c", "1/3", "2/3", 0.25], ["Np", "2d", "2/3", "1/3", 0.25], ["Br", "12i", -0.0007, 0.3636, 0.64]], "relaxed_in": "r²SCAN+U (U = 1 eV on Np)", "starting_structure": "a calculated one from the Alexandria database"}, "ground_state": {"method": "r²SCAN+U", "program": "dft", "energy_above_hull_meV_per_atom": 12, "magnetic_order": "ferromagnetic", "kind_of_order_is_decided_in_this_method": false}, "notes_on_the_results": {"notes": ["At Np the calculation gives a quadrupole coupling eQVzz of +1.09 mm/s, from Vzz = +0.56 along c and η = 0, with Vzz in 10²¹ V/m².", "No quadrupole coupling is given as a value, since the f shell may be partly filled, and this calculation can't be relied on for which of its orbitals are filled.", "No hyperfine field is given, since at Np it usually comes mostly from the 5f electrons' orbital moment, which needs spin–orbit coupling.", "The remaining notes are on the crystal's structure and ground state.", "The magnetic order is undecided, since the lowest states are too close to rank with confidence. The spins lie 7.1 Å or more apart and hardly couple, so they would be paramagnetic at all but the lowest temperatures.", "The gap depends on the order: in r²SCAN+U and on the same k-points, another state, with opposed spins and no net moment, has a gap that is 0.07 eV wider.", "The electrons with a U may settle in several states, and this is the lowest that a search found in this cell."]}, "run_times": {"this_property": ["r²SCAN single point (18 atoms, 32 k-points, spin-polarised): 96 s on 4 vCPUs (Intel Xeon).", "r²SCAN single point (18 atoms, 75 k-points, spin-polarised): 32 s on 16 vCPUs (Intel Xeon).", "r²SCAN single point with electric field gradients (18 atoms, 75 k-points, spin-polarised, 800 eV cutoff): 2.1 min on 16 vCPUs (Intel Xeon).", "Together these used 49 vCPU-minutes."]}}